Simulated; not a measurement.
{"formula": "RbNp2Cl11", "space_group": "Ibam", "property": "Mössbauer parameters", "of": {"nucleus": "237Np"}, "method": {"name": "r²SCAN", "program": "dft", "known_error": "In our tests its isomer shifts missed 6 measured ones by 6 mm/s on average, of a range of 92."}, "notes": ["The parameters are for atoms at rest. They are calculated with harder PAW data than usual. Velocities are for the γ ray of 59.54 keV. They are calculated without the U, on the structure and in the magnetic order that r²SCAN+U gave. The coupling is eQVzz, for the ground level's tabulated quadrupole moment Q of +3886 mb (Stone, IAEA, INDC(NDS)-0833, 2021).", "The isomer shift is against NpAl₂, from the density at the nucleus by a straight line that is fitted to the measured shifts of 6 sites. So few sites, of which only one is in a metal, make the known error itself unsure. The one of Np(VI) was missed by 16 mm/s when it was left out of the fit. We haven't compared this nucleus's calculated couplings with measured ones.", "Spin–orbit coupling is left out, which can move the gradients at and beside Np. In our tests it moved some heavy elements' by next to nothing, and Bi's in Bi₂Se₃ by over half.", "The gradients are those of the magnetic state, whose order, uneven filling of the orbitals or slight distortion can give a site a gradient or an asymmetry that the structure's symmetry forbids.", "The remaining notes are on the crystal's structure and ground state.", "The ground state's moments on neptunium are the spins alone, without the orbital moments that spin–orbit coupling brings. The real moments on neptunium, and their order, may be quite different, or they may vanish.", "r²SCAN+U can choose the wrong magnetic order, or give one to a crystal that really has none."], "caution": "The crystal's structure or ground state is in some doubt; see the notes after the results.", "values": {"sites": {"Np": {"isomer_shift_mm_per_s": -25, "quadrupole_coupling_mm_per_s": null}}}, "structure": {"cell": {"a": 12.218, "b": 12.43, "c": 13.773}, "sites": [["Rb", "4a", 0, 0, 0.25], ["Np", "8j", 0.1516, 0.3395, 0], ["Cl", "4d", 0.5, 0, 0], ["Cl", "8j", 0.2121, 0.6932, 0], ["Cl", "16k", 0.0447, 0.2412, 0.1275], ["Cl", "16k", 0.2447, 0.0612, 0.3714]], "relaxed_in": "r²SCAN+U (U = 1 eV on Np)", "starting_structure": "a calculated one from the Alexandria database"}, "ground_state": {"method": "r²SCAN+U", "program": "dft", "energy_above_hull_meV_per_atom": 64, "magnetic_order": "antiferromagnetic"}, "notes_on_the_results": {"notes": ["At Np the calculation gives a quadrupole coupling eQVzz of +19.40 mm/s, from Vzz = +9.92 at 16° to its shortest bond (to Cl) and η = 0.38, with Vzz in 10²¹ V/m².", "No quadrupole coupling is given as a value, since the f shell may be partly filled, and this calculation can't be relied on for which of its orbitals are filled.", "No hyperfine field is given, since at Np it usually comes mostly from the 5f electrons' orbital moment, which needs spin–orbit coupling.", "The remaining notes are on the crystal's structure and ground state.", "The electrons with a U may settle in several states, and this is the lowest that a search found in this cell."]}, "run_times": {"this_property": ["r²SCAN single point, 2 runs (28 atoms, spin-polarised): 73 s (2×2×2 k-mesh) and 4.0 min (45 k-points) on 16 vCPUs (Intel Xeon).", "r²SCAN single point with electric field gradients (28 atoms, 45 k-points, spin-polarised, 800 eV cutoff): 5.7 min on 16 vCPUs (AMD EPYC).", "Together these used 2.9 vCPU-hours."]}}